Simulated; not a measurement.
{"formula": "Fe4Al13", "space_group": "C2/m", "property": "sound speeds, the Debye temperature, and rough estimates of the thermal conductivity", "method": {"name": "Christoffel's equation for sound, starting from the crystal as relaxed in AM05", "program": "VASP 6.6.1", "run_in": "AM05", "by_quantity": ["Debye temperature, longitudinal speed of sound, transverse speed of sound: AM05, from the elastic constants"], "in_general": "The elastic constants, from strained cells in the ground state's own method, give the speeds and the Debye temperature. Cahill's model gives the conductivity of a glass, and Slack's formula a rough one for the crystal, with no scattering calculated and the anharmonicity guessed from Poisson's ratio. In our test on 51 measured crystals, with r²SCAN's elastic constants, Slack's was typically off by a factor of 2.6, either way. The ground state's own program gives the stresses. Our own scripts fit the elastic constants to them, and apply the published formulas."}, "caution": "Some of these results are doubtful; see the notes after them.", "structure": {"cell": {"a": 15.319, "b": 7.947, "c": 12.324, "beta": 107.67}, "sites": [["Fe", "4i", 0.0977, 0, 0.5152], ["Fe", "4i", 0.0986, 0, 0.876], ["Fe", "4i", 0.4096, 0, 0.5127], ["Fe", "4i", 0.4151, 0, 0.117], ["Fe", "8j", 0.1805, 0.295, 0.2224], ["Al", "2a", 0, 0, 0], ["Al", "4h", 0, 0.2498, 0.5], ["Al", "4i", 0.021, 0, 0.6699], ["Al", "4i", 0.1766, 0, 0.219], ["Al", "4i", 0.1946, 0, 0.7274], ["Al", "4i", 0.2596, 0, 0.5413], ["Al", "4i", 0.2633, 0, 0.9628], ["Al", "4i", 0.413, 0, 0.7122], ["Al", "4i", 0.4264, 0, 0.9198], ["Al", "4i", 0.4353, 0, 0.3271], ["Al", "8j", 0.0079, 0.2331, 0.1698], ["Al", "8j", 0.1322, 0.2112, 0.3905], ["Al", "8j", 0.1371, 0.2178, 0.0221], ["Al", "8j", 0.178, 0.2815, 0.8344], ["Al", "8j", 0.1855, 0.2837, 0.6107]], "relaxed_in": "AM05", "starting_structure": "a calculated one from the Materials Project"}, "values": {"longitudinal_sound_speed_of_a_polycrystal_in_km/s": 7.78, "shear_sound_speed_of_a_polycrystal_in_km/s": 4.53, "Debye_mean_of_the_sound_speeds_in_km/s": 5.01, "highest_sound_speed_in_any_direction_in_km/s": 8.23, "lowest_sound_speed_in_any_direction_in_km/s": 4.16, "acoustic_impedance_of_a_polycrystal_in_MRayl": 31.1, "Debye_temperature_from_the_elastic_constants_in_K": 619, "least_lattice_thermal_conductivity_at_300_K_by_Cahill's_model_in_W/(m_K)": 1.26, "lattice_thermal_conductivity_at_300_K_by_Slack's_formula_in_W/(m_K)": null}, "notes_on_the_results": {"notes": ["Sound, from the elastic constants by VASP's AM05: in a polycrystal 7.78 km/s lengthwise and 4.53 in shear, from a bulk modulus of 133 GPa, a shear modulus of 82.1 GPa and a density of 4.00 g/cm³. Its acoustic impedance is 31.1 MRayl.", "The three waves' speeds in km/s are 7.97, 4.56 and 4.52 along a; 7.70, 4.52 and 4.16 along b; 8.22, 4.57 and 4.20 along c. Over all directions they range from 4.16 to 8.23.", "Debye temperature: 619 K, from a mean speed of 5.01 km/s, which is over the single crystal's directions and weights the slowest waves most.", "Cahill's model gives 1.26 W/(m K) at 300 K for the conductivity that its lattice would have as a glass, which is roughly the least that it could have.", "In AM05 it is a metal, whose electrons carry and scatter heat, so Slack's estimate is left out.", "A strain moves atoms by up to 0.07 Å, so a constant may depend on the strain's size."]}, "run_times": {"this_calculation": ["The learned potential PET-OMat, finite-difference Hessian to precondition DFT's relaxation, 9 runs (51 atoms): 23 to 35 s each on 4 vCPUs (AMD EPYC), summing to 4.5 min.", "VASP, AM05 relaxation in a fixed cell for the elastic constants, 9 runs (51 atoms, 245 k-points): from 98 min (3 steps) to 11 h (10 steps) on 32 vCPUs, summing to 36 h.", "VASP, AM05 single point for the elastic constants (51 atoms, 245 k-points): 62 min on 32 vCPUs (AMD EPYC).", "Together these used 1196 vCPU-hours."]}}